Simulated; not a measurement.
{"formula": "AlP", "space_group": "F-43m", "property": "sound and Debye temperature", "units": {"Debye temperature": "K", "longitudinal speed of sound": "km/s", "transverse speed of sound": "km/s"}, "notes": ["The starting structure is a measured one from the Crystallography Open Database, with 2 atoms in the primitive cell.", "A method without structure_from relaxed the crystal itself. Its time sums all of its runs on this crystal, with any search of magnetic orders. A method with structure_from starts from that ground state, whose runs its time leaves out, and so does one with relaxed_again_from, which then relaxes the crystal by its own method. Runs on elements and free atoms, which many crystals share, are mostly left out too. Machines differ, so like runs' times can differ severalfold. K-points are counted before symmetry."], "calculated": {"the local density approximation": [{"method": "LDA, from the elastic constants", "program": "our DFT code", "structure_from": "LDA", "calculation": "Christoffel's equation for sound", "values": {"longitudinal speed of sound": 7.98, "transverse speed of sound": 4.44, "Debye temperature": 537}, "vCPU_hours": 0.0089, "longest_run": "Our DFT code, LDA relaxation in a fixed cell for the elastic constants (2 atoms, 432 k-points, 3 steps): 6 s on 4 vCPUs (Intel Xeon)"}], "GGAs": [{"method": "AM05, from the elastic constants", "program": "VASP 6.6.1", "structure_from": "AM05", "calculation": "Christoffel's equation for sound", "values": {"longitudinal speed of sound": 7.92, "transverse speed of sound": 4.45, "Debye temperature": 534}}, {"method": "BLYP, from the elastic constants", "program": "our DFT code", "structure_from": "BLYP", "calculation": "Christoffel's equation for sound", "values": {"longitudinal speed of sound": 7.95, "transverse speed of sound": 4.72, "Debye temperature": 555}, "vCPU_hours": 0.0067, "longest_run": "Our DFT code, BLYP relaxation in a fixed cell for the elastic constants (2 atoms, 432 k-points, 3 steps): 3 s on 4 vCPUs (Intel Xeon)"}, {"method": "PBE, from the elastic constants", "program": "our DFT code", "structure_from": "PBE", "calculation": "Christoffel's equation for sound", "values": {"longitudinal speed of sound": 7.94, "transverse speed of sound": 4.51, "Debye temperature": 538}, "vCPU_hours": 0.0044, "longest_run": "Our DFT code, PBE relaxation in a fixed cell for the elastic constants (2 atoms, 432 k-points, 3 steps): 2 s on 4 vCPUs (Intel Xeon)"}, {"method": "PBEsol, from the elastic constants", "program": "our DFT code", "structure_from": "PBEsol", "calculation": "Christoffel's equation for sound", "values": {"longitudinal speed of sound": 7.92, "transverse speed of sound": 4.41, "Debye temperature": 530}, "vCPU_hours": 0.0044, "longest_run": "Our DFT code, PBEsol relaxation in a fixed cell for the elastic constants (2 atoms, 432 k-points, 3 steps): 2 s on 4 vCPUs (Intel Xeon)"}, {"method": "revPBE, from the elastic constants", "program": "our DFT code", "structure_from": "revPBE", "calculation": "Christoffel's equation for sound", "values": {"longitudinal speed of sound": 7.91, "transverse speed of sound": 4.54, "Debye temperature": 538}, "vCPU_hours": 0.011, "longest_run": "Our DFT code, revPBE relaxation in a fixed cell for the elastic constants (2 atoms, 432 k-points, 3 steps): 7 s on 4 vCPUs (Intel Xeon)"}, {"method": "RPBE, from the elastic constants", "program": "our DFT code", "structure_from": "RPBE", "calculation": "Christoffel's equation for sound", "values": {"longitudinal speed of sound": 7.91, "transverse speed of sound": 4.55, "Debye temperature": 539}, "vCPU_hours": 0.011, "longest_run": "Our DFT code, RPBE relaxation in a fixed cell for the elastic constants (2 atoms, 432 k-points, 3 steps): 7 s on 4 vCPUs (Intel Xeon)"}], "GGAs with dispersion forces": [{"method": "BEEF-vdW, from the elastic constants", "program": "VASP 6.6.1", "structure_from": "BEEF-vdW", "calculation": "Christoffel's equation for sound", "values": {"longitudinal speed of sound": 8.04, "transverse speed of sound": 4.61, "Debye temperature": 550}}, {"method": "optB86b-vdW, from the elastic constants", "program": "VASP 6.6.1", "structure_from": "optB86b-vdW", "calculation": "Christoffel's equation for sound", "values": {"longitudinal speed of sound": 7.97, "transverse speed of sound": 4.5, "Debye temperature": 538}}, {"method": "optB88-vdW, from the elastic constants", "program": "VASP 6.6.1", "structure_from": "optB88-vdW", "calculation": "Christoffel's equation for sound", "values": {"longitudinal speed of sound": 8.0, "transverse speed of sound": 4.58, "Debye temperature": 546}}, {"method": "PBE+D3, from the elastic constants", "program": "our DFT code", "structure_from": "PBE+D3", "calculation": "Christoffel's equation for sound", "values": {"longitudinal speed of sound": 7.98, "transverse speed of sound": 4.45, "Debye temperature": 537}, "vCPU_hours": 0.0044, "longest_run": "Our DFT code, PBE+D3 relaxation in a fixed cell for the elastic constants (2 atoms, 432 k-points, 3 steps): 2 s on 4 vCPUs (Intel Xeon)"}, {"method": "rev-vdW-DF2, from the elastic constants", "program": "VASP 6.6.1", "structure_from": "rev-vdW-DF2", "calculation": "Christoffel's equation for sound", "values": {"longitudinal speed of sound": 7.96, "transverse speed of sound": 4.5, "Debye temperature": 538}}, {"method": "revPBE+D3, from the elastic constants", "program": "our DFT code", "structure_from": "revPBE+D3", "calculation": "Christoffel's equation for sound", "values": {"longitudinal speed of sound": 7.99, "transverse speed of sound": 4.4, "Debye temperature": 534}, "vCPU_hours": 0.0067, "longest_run": "Our DFT code, revPBE+D3 relaxation in a fixed cell for the elastic constants (2 atoms, 432 k-points, 3 steps): 3 s on 4 vCPUs (Intel Xeon)"}, {"method": "rVV10, from the elastic constants", "program": "VASP 6.6.1", "structure_from": "rVV10", "calculation": "Christoffel's equation for sound", "values": {"longitudinal speed of sound": 7.98, "transverse speed of sound": 4.59, "Debye temperature": 545}}, {"method": "vdW-DF-cx, from the elastic constants", "program": "VASP 6.6.1", "structure_from": "vdW-DF-cx", "calculation": "Christoffel's equation for sound", "values": {"longitudinal speed of sound": 7.94, "transverse speed of sound": 4.44, "Debye temperature": 532}}, {"method": "vdW-DF2, from the elastic constants", "program": "VASP 6.6.1", "structure_from": "vdW-DF2", "calculation": "Christoffel's equation for sound", "values": {"longitudinal speed of sound": 7.98, "transverse speed of sound": 4.74, "Debye temperature": 557}}, {"method": "vdW-DF3-opt2, from the elastic constants", "program": "VASP 6.6.1", "structure_from": "vdW-DF3-opt2", "calculation": "Christoffel's equation for sound", "values": {"longitudinal speed of sound": 7.96, "transverse speed of sound": 4.49, "Debye temperature": 538}}], "meta-GGAs": [{"method": "LAK, from the elastic constants", "program": "VASP 6.6.1", "structure_from": "LAK", "calculation": "Christoffel's equation for sound", "values": {"longitudinal speed of sound": 8.46, "transverse speed of sound": 4.94, "Debye temperature": 589}}, {"method": "MS2, from the elastic constants", "program": "VASP 6.6.1", "structure_from": "MS2", "calculation": "Christoffel's equation for sound", "values": {"longitudinal speed of sound": 8.31, "transverse speed of sound": 4.74, "Debye temperature": 569}}, {"method": "OFR2, from the elastic constants", "program": "VASP 6.6.1", "structure_from": "OFR2", "calculation": "Christoffel's equation for sound", "values": {"longitudinal speed of sound": 8.03, "transverse speed of sound": 4.54, "Debye temperature": 546}}, {"method": "revTPSS, from the elastic constants", "program": "VASP 6.6.1", "structure_from": "revTPSS", "calculation": "Christoffel's equation for sound", "values": {"longitudinal speed of sound": 8.0, "transverse speed of sound": 4.49, "Debye temperature": 539}}, {"method": "r²SCAN+D3, from the elastic constants", "program": "our DFT code", "structure_from": "r²SCAN+D3", "calculation": "Christoffel's equation for sound", "values": {"longitudinal speed of sound": 8.26, "transverse speed of sound": 4.67, "Debye temperature": 562}, "vCPU_hours": 0.011, "longest_run": "Our DFT code, r²SCAN+D3 relaxation in a fixed cell for the elastic constants (2 atoms, 432 k-points, 3 steps): 5 s on 4 vCPUs (Intel Xeon)"}, {"method": "r²SCAN+D4, from the elastic constants", "program": "our DFT code", "structure_from": "r²SCAN+D4", "calculation": "Christoffel's equation for sound", "values": {"longitudinal speed of sound": 8.26, "transverse speed of sound": 4.68, "Debye temperature": 562}, "vCPU_hours": 0.016, "longest_run": "Our DFT code, r²SCAN+D4 relaxation in a fixed cell for the elastic constants (2 atoms, 432 k-points, 3 steps): 6 s on 4 vCPUs (Intel Xeon)"}, {"method": "r²SCAN+rVV10, from the elastic constants", "program": "our DFT code", "structure_from": "r²SCAN+rVV10", "calculation": "Christoffel's equation for sound", "values": {"longitudinal speed of sound": 8.24, "transverse speed of sound": 4.66, "Debye temperature": 560}, "vCPU_hours": 0.018, "longest_run": "Our DFT code, r²SCAN+rVV10 relaxation in a fixed cell for the elastic constants (2 atoms, 432 k-points, 3 steps): 9 s on 4 vCPUs (Intel Xeon)"}, {"method": "r²SCAN, from the elastic constants", "program": "our DFT code", "structure_from": "r²SCAN", "calculation": "Christoffel's equation for sound", "values": {"longitudinal speed of sound": 8.25, "transverse speed of sound": 4.69, "Debye temperature": 563}, "vCPU_hours": 0.0056, "longest_run": "Our DFT code, r²SCAN relaxation in a fixed cell for the elastic constants (2 atoms, 432 k-points, 3 steps): 3 s on 4 vCPUs (AMD EPYC 9R45)"}, {"method": "r²SCAN, from the elastic constants", "program": "VASP 6.6.1", "structure_from": "r²SCAN", "calculation": "Christoffel's equation for sound", "values": {"longitudinal speed of sound": 8.25, "transverse speed of sound": 4.7, "Debye temperature": 564}}, {"method": "SCAN, from the elastic constants", "program": "VASP 6.6.1", "structure_from": "SCAN", "calculation": "Christoffel's equation for sound", "values": {"longitudinal speed of sound": 8.27, "transverse speed of sound": 4.72, "Debye temperature": 566}}], "hybrid functionals": [{"method": "B3LYP, from the polycrystal's moduli", "program": "our DFT code", "structure_from": "B3LYP", "calculation": "small strains in a hybrid", "notes": ["Our DFT code strained the relaxed crystal in B3LYP. Its stresses are corrected for a coarse k-mesh by runs of r²SCAN."], "values": {"Debye temperature": 581}, "vCPU_hours": 0.22, "longest_run": "Our DFT code, B3LYP relaxation in a fixed cell for the elastic constants (2 atoms, 5×5×5 k-mesh, 3 steps): 22 s on 16 vCPUs (AMD EPYC)"}, {"method": "HSE06+D3, from the polycrystal's moduli", "program": "our DFT code", "structure_from": "HSE06+D3", "calculation": "small strains in HSE06", "notes": ["Our DFT code strained the relaxed crystal in HSE06+D3. Its stresses are corrected for a coarse k-mesh by runs of r²SCAN+rVV10."], "values": {"Debye temperature": 564}, "vCPU_hours": 0.11, "longest_run": "Our DFT code, HSE06+D3 relaxation in a fixed cell for the elastic constants (2 atoms, 5×5×5 k-mesh, 2 steps): 9 s on 16 vCPUs (Intel Xeon)"}, {"method": "HSE06, from the polycrystal's moduli", "program": "our DFT code", "structure_from": "HSE06", "calculation": "small strains in HSE06", "notes": ["Our DFT code strained the relaxed crystal in HSE06. Its stresses are corrected for a coarse k-mesh by runs of r²SCAN."], "values": {"Debye temperature": 565}, "vCPU_hours": 0.049, "longest_run": "Our DFT code, r²SCAN relaxation in a fixed cell for the elastic constants (2 atoms, 432 k-points, 3 steps): 5 s on 4 vCPUs (Intel Xeon)"}, {"method": "HSEsol, from the polycrystal's moduli", "program": "our DFT code", "structure_from": "HSEsol", "calculation": "small strains in a hybrid", "notes": ["Our DFT code strained the relaxed crystal in HSEsol. Its stresses are corrected for a coarse k-mesh by runs of r²SCAN."], "values": {"Debye temperature": 560}, "vCPU_hours": 0.086, "longest_run": "Our DFT code, r²SCAN relaxation in a fixed cell for the elastic constants (2 atoms, 432 k-points, 3 steps): 9 s on 4 vCPUs (AMD EPYC)"}, {"method": "PBE0, from the polycrystal's moduli", "program": "our DFT code", "structure_from": "PBE0", "calculation": "small strains in a hybrid", "notes": ["Our DFT code strained the relaxed crystal in PBE0. Its stresses are corrected for a coarse k-mesh by runs of r²SCAN."], "values": {"Debye temperature": 566}, "vCPU_hours": 0.09, "longest_run": "Our DFT code, r²SCAN relaxation in a fixed cell for the elastic constants (2 atoms, 432 k-points, 3 steps): 8 s on 4 vCPUs (AMD EPYC)"}, {"method": "r²SCAN0, from the polycrystal's moduli", "program": "our DFT code", "structure_from": "r²SCAN0", "calculation": "small strains in a hybrid", "notes": ["Our DFT code strained the relaxed crystal in r²SCAN0. Its stresses are corrected for a coarse k-mesh by runs of r²SCAN."], "values": {"Debye temperature": 578}, "vCPU_hours": 0.18, "longest_run": "Our DFT code, r²SCAN0 relaxation in a fixed cell for the elastic constants (2 atoms, 5×5×5 k-mesh, 2 steps): 17 s on 16 vCPUs (Intel Xeon)"}, {"method": "r²SCANh, from the polycrystal's moduli", "program": "our DFT code", "structure_from": "r²SCANh", "calculation": "small strains in a hybrid", "notes": ["Our DFT code strained the relaxed crystal in r²SCANh. Its stresses are corrected for a coarse k-mesh by runs of r²SCAN."], "values": {"Debye temperature": 572}, "vCPU_hours": 0.17, "longest_run": "Our DFT code, r²SCANh relaxation in a fixed cell for the elastic constants (2 atoms, 5×5×5 k-mesh, 2 steps): 16 s on 16 vCPUs (AMD EPYC)"}]}}